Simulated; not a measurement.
{"formula": "HfZr2Ga2", "space_group": "P4/mbm", "property": "magnetic moments under pressure", "method": {"name": "r²SCAN, from cells of slightly less and more volume with the shape and atoms relaxed, at 0 K", "program": "dft", "known_error": "In our tests of r²SCAN on three strongly magnetic metals, the net moment's fall with pressure was within 12% of the measured one in two of them, but three times too small in YFe₂, and in 29 crystals whose d ln m/d ln V was 1 or more, another meta-GGA found no magnetic order in half, and typically differed by a factor of two in the rest."}, "notes": ["The values leave out spin–orbit coupling."], "caution": "The crystal's structure or ground state is in some doubt; see the notes after the results.", "structure": {"cell": {"a": 7.257, "c": 3.741}, "sites": [["Hf", "2a", 0, 0, 0], ["Zr", "4h", 0.1754, 0.6754, 0.5], ["Ga", "4g", 0.3757, 0.8757, 0]], "relaxed_in": "r²SCAN", "starting_structure": "a calculated one from the Alexandria database"}, "values": {"log_moment_slope_with_log_volume": 4.85, "hydrostatic_bulk_modulus_GPa": 121}, "ground_state": {"method": "r²SCAN", "program": "dft", "energy_above_hull_meV_per_atom": 0, "magnetic_order": "ferromagnetic", "kind_of_order_is_decided_in_this_method": false}, "notes_on_the_results": {"notes": ["With 2% less and more volume (steps of 0.02 in ln V), and the shape and atoms relaxed, in the same magnetic order, the pressure changes by +2.51 and −2.32 GPa, which is a bulk modulus of 121 GPa. Each 1% of volume changes a by 0.28% and c by 0.44%.", "The integral of the spin density's size, which is 0.22 μB per atom, changes by −9.49% when squeezed and by +9.90% when stretched, so d ln m/d ln V is 4.85. The net moment changes by −0.094 and +0.099 μB per formula unit.", "The remaining notes are on the crystal's structure and ground state.", "The magnetic order is undecided, since the lowest states are too close to rank with confidence. DFT often gives a metal weak moments that the real one lacks, so this one's may not be real."]}, "run_times": {"this_property": ["r²SCAN relaxation in a fixed cell, 7 runs (10 atoms, 448 k-points, spin-polarised): from 17 s (1 step) to 27 s (2 steps) on 16 vCPUs (AMD EPYC), summing to 2.6 min."]}}